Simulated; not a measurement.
{"formula": "Au2Ga3Al", "space_group": "P-4m2", "property": "plasma frequency and Fermi velocity", "method": {"name": "r²SCAN", "program": "The DFT code and BoltzTraP2 26.3.1", "known_error": "In our tests on 28 metals, its plasma frequencies missed the measured ones by 13% in the median and were mostly too high, most of all in the magnets Fe and FeSn, at 1.7 and 2.6 times the measured."}, "notes": ["BoltzTraP2 interpolated the bands from 1088 irreducible k-points. The sums over the Fermi surface are at 300 K, without spin–orbit coupling. The plasma frequency is Drude's, unscreened. All electrons are taken to have one mean free path λ, which isn't calculated. Correlations that make electrons heavier are left out."], "values": {"plasma_frequency_eV": 7.45, "rms_fermi_velocity_1e5_m_per_s": 11.6, "resistivity_times_mean_free_path_1e-16_ohm_m2": 11.0, "lowest_plasma_frequency_eV": 7.19, "highest_plasma_frequency_eV": 7.58, "resistivity_times_mean_free_path_along_best_axis_1e-16_ohm_m2": 10.6, "resistivity_times_mean_free_path_along_worst_axis_1e-16_ohm_m2": 11.9}, "structure": {"cell": {"a": 4.295, "c": 6.038}, "sites": [["Au", "2g", 0, 0.5, 0.2567], ["Ga", "1a", 0, 0, 0], ["Ga", "1b", 0.5, 0.5, 0], ["Ga", "1c", 0.5, 0.5, 0.5], ["Al", "1d", 0, 0, 0.5]], "relaxed_in": "r²SCAN", "starting_structure": "a calculated one from the Open Quantum Materials Database"}, "ground_state": {"method": "r²SCAN", "program": "dft", "energy_above_hull_meV_per_atom": 4, "magnetic_order": "none"}, "notes_on_the_results": {"notes": ["The plasma frequency is 7.58 eV in the ab plane and 7.19 along c, with a root mean square of 7.45. On their own k-mesh, these sums have 0.30 states per eV and atom at the Fermi level.", "The resistivity times λ is 10.6 × 10⁻¹⁶ Ω m² in the ab plane and 11.9 along c, with a harmonic mean of 11.0."]}, "run_times": {"this_property": ["r²SCAN single point with band energies, 2 runs (6 atoms, 392 k-points): 13 s (bands at 75 k-points) and 15 s (bands at 180 k-points) on 4 vCPUs (AMD EPYC).", "r²SCAN single point with band energies, 5 runs (6 atoms, 392 k-points): from 10 s (bands at 320 k-points) to 17 s (bands at 1,088 k-points) on 16 vCPUs, summing to 66 s.", "BoltzTraP2, band interpolation and Boltzmann transport, 4 runs (6 atoms, 5 bands): from 8 s (432 irreducible k-points) to 13 s (1,088 irreducible k-points) on 4 vCPUs (AMD EPYC), summing to 41 s.", "Together these used 22 vCPU-minutes."]}}